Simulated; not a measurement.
{"material": "PtSn on Si(110)", "family": "metallic compounds on silicon and germanium", "design": {"semiconductor": "Si", "face": "(110)", "contact": "PtSn"}, "name": "PtSn on Si(110)", "semiconductor": "Si", "semiconductor_face": "(110)", "contact": "PtSn", "contact_structure": "relaxed from COD 1539840", "contact_space_group": "P6_3/mmc", "spin": "none, so any magnetic order is left out", "terminating_element": null, "segregated_element": null, "method": "Periodic cells of alternating semiconductor and contact, each with two interfaces and its own orientation of the contact, which takes the strain. The learned potential PET-MAD chose each cell's endings and arrangement. Our DFT code then relaxed all but the semiconductor's middle in r²SCAN (PAW, 480 eV). A barrier joins r²SCAN's Fermi level to the bulk's HSE06 band edges through the electrostatic potential in that middle, with spin–orbit coupling in the valence edge. It and the interface energy are means of the cell's two interfaces. The interface energy is against the bulk semiconductor and the strained contact, whose strain energy is the learned potential's, at the chemical potentials given, which are in the middle of any range that is left free, and against the pure element for any added atoms. That with no reservoir has each cell at the potentials that favour it least, of those that the two crystals allow. A relaxation has settled once its forces are under 0.12 eV/Å and the next step promises under 0.03 eV, or once they are under 0.35 eV/Å and two steps have gained under 0.03 eV.", "check_against_measurements": {"summary": "This method failed its comparison with measurements on such contacts. Against published barriers of 12 compound contacts on Si and Ge, half of them sputtered nitrides and most with one reading, it was 0.30 eV off (root mean square). The difference between two contacts was 0.36 eV off, which is worse than the 0.26 eV of predicting none, and had the right sign in only 7 of 18 pairs that differ by 0.2 eV or more. Three of the nitrides, including the worst miss, had an amorphous layer at the interface, which the calculation lacks, but it fails without them too. SiGe and interface energies are unchecked. So these values are this method's, and aren't known to be a real contact's.", "properties": {}}, "notes": ["every interface is clean and at 0 K; the search lets the outer 3 to 4 Å of each crystal mix, which for a reactive metal can take up most or all of the contact, as that may be only 11 Å thick", "the search is short and can miss the lowest arrangement, and the barriers have no image lowering or band bending", "the k-mesh is shifted to leave out the zone's centre, so states at a band's very edge aren't sampled; a negative barrier means that the Fermi level lies in the band, and its size is rough", "VASP supplied the band edges' small steps from the k-mesh to the true extrema, and the spin–orbit shift"], "caution": "Some of these results are doubtful; see the notes after them.", "electron_barrier_eV": 0.65, "hole_barrier_eV": 0.47, "hse06_band_gap_eV": 1.12, "interface_energy_J_per_m2": 0.57, "interface_energy_with_no_reservoir_J_per_m2": 0.88, "values_are": "means over the cells", "cells_without_a_result": 0, "barrier_standard_error_eV": 0.14, "barrier_standard_error_is": "from the 0.14 eV by which such a contact's cells usually scatter", "chemical_potentials_against_the_elements_eV": {"Si": 0.0, "Pt": -0.67, "Sn": -0.67}, "cells": [{"contact_face": "(10-11)", "contact_strains_percent": [0.1, -3.5], "area_angstrom2": 104.6, "formula": "Pt38Si128Sn32", "electron_barrier_eV": 0.65, "hole_barrier_eV": 0.47, "interface_energy_J_per_m2": 0.57, "k_mesh": [4, 2, 1], "largest_force_eV_per_angstrom": 0.081, "relaxation_settled": true, "thickest_mixed_layer_angstrom": 1.7, "contact_atoms": 70, "contact_atoms_over_3.6_angstrom_from_the_semiconductors": 37, "structure_from_the_learned_potential": {"lattice_angstrom": [[3.846, 5.44, 0.0], [-11.539, 10.879, 0.0], [-3.891, 0.414, 37.619]], "species": ["Pt", "Pt", "Pt", "Pt", "Sn", "Sn", "Sn", "Sn", "Sn", "Pt", "Pt", "Sn", "Pt", "Sn", "Sn", "Pt", "Pt", "Si", "Si", "Pt", "Si", "Si", "Si", "Pt", "Si", "Si", "Si", "Si", "Pt", "Pt", "Si", "Si", "Si", "Si", "Si", "Si", "Si", "Si", "Si", "Si", "Si", "Si", "Si", "Si", "Si", "Si", "Si", "Si", "Si", "Si", "Si", "Si", "Si", "Si", "Si", "Si", "Si", "Si", "Si", "Si", "Si", "Si", "Si", "Si", "Si", "Si", "Si", "Si", "Si", "Si", "Si", "Si", "Si", "Si", "Si", "Si", "Si", "Si", "Si", "Si", "Si", "Si", "Si", "Si", "Si", "Si", "Si", "Si", "Si", "Si", "Si", "Si", "Si", "Si", "Si", "Si", "Si", "Si", "Si", "Si", "Si", "Si", "Si", "Si", "Si", "Si", "Si", "Si", "Si", "Si", "Si", "Si", "Si", "Si", "Si", "Si", "Si", "Si", "Si", "Si", "Si", "Si", "Si", "Si", "Si", "Si", "Si", "Si", "Si", "Si", "Si", "Si", "Si", "Si", "Si", "Si", "Si", "Si", "Si", "Si", "Si", "Si", "Pt", "Si", "Si", "Si", "Si", "Si", "Si", "Pt", "Si", "Pt", "Pt", "Pt", "Sn", "Pt", "Pt", "Sn", "Pt", "Sn", "Sn", "Pt", "Sn", "Sn", "Sn", "Sn", "Pt", "Pt", "Pt", "Pt", "Sn", "Sn", "Sn", "Sn", "Pt", "Pt", "Pt", "Pt", "Sn", "Sn", "Sn", "Sn", "Pt", "Pt", "Pt", "Pt", "Sn", "Sn", "Sn", "Sn", "Pt", "Pt", "Pt", "Pt", "Sn", "Sn", "Sn", "Sn"], "cartesian_positions_angstrom": [[-5.256, 8.058, -15.737], [-9.313, 9.442, -15.723], [2.322, 5.329, -15.637], [-1.378, 6.675, -15.61], [-2.05, 4.247, -14.63], [1.628, 2.984, -14.552], [-6.055, 12.498, -14.534], [-5.965, 5.755, -14.471], [-7.104, 9.253, -14.214], [-8.547, 11.576, -14.102], [-4.556, 10.177, -14.062], [-3.293, 7.694, -13.957], [-0.822, 2.022, -13.892], [-11.04, 10.524, -13.825], [0.571, 6.416, -13.726], [-0.844, 8.802, -13.755], [-3.93, 12.508, -12.784], [-3.581, 5.061, -12.599], [-7.872, 12.041, -11.932], [1.693, 2.67, -11.748], [0.461, 4.713, -11.667], [-4.002, 9.761, -11.694], [-1.0, 2.738, -11.661], [-7.854, 9.599, -11.61], [-7.777, 14.78, -11.542], [-1.692, 8.943, -11.456], [-5.864, 13.355, -11.433], [-6.029, 8.132, -11.389], [-3.84, 7.09, -11.301], [-1.928, 4.919, -10.959], [-4.215, 4.948, -9.957], [-1.721, 7.169, -9.847], [-9.632, 12.248, -9.704], [2.183, 6.944, -9.714], [-7.637, 16.227, -9.65], [0.163, 5.724, -9.591], [-3.962, 10.875, -9.606], [-7.756, 10.79, -9.572], [-5.815, 6.735, -9.527], [-5.864, 12.192, -9.423], [0.069, 4.215, -7.73], [1.91, 2.739, -7.749], [-3.85, 4.046, -7.765], [-1.947, 8.14, -7.71], [-1.832, 2.815, -7.758], [-3.86, 9.499, -7.698], [-7.697, 14.953, -7.677], [-5.761, 8.123, -7.643], [-7.709, 9.461, -7.637], [-5.796, 13.594, -7.586], [-5.777, 12.209, -5.72], [-1.92, 6.785, -5.783], [-5.765, 6.769, -5.741], [-9.627, 12.261, -5.8], [1.955, 6.861, -5.811], [-7.712, 10.88, -5.76], [-3.84, 5.415, -5.814], [-3.849, 10.863, -5.772], [-11.545, 10.894, -5.771], [0.039, 5.482, -5.76], [-7.693, 9.519, -3.846], [-3.846, 4.08, -3.846], [-3.846, 9.519, -3.846], [-7.693, 14.959, -3.846], [0.0, 4.08, -3.846], [-5.77, 13.599, -3.846], [-1.923, 8.159, -3.846], [-5.77, 8.159, -3.846], [-9.616, 13.599, -3.846], [-1.923, 2.72, -3.846], [-5.77, 12.239, -1.923], [-1.923, 6.8, -1.923], [-5.77, 6.8, -1.923], [-9.616, 12.239, -1.923], [1.923, 6.8, -1.923], [-7.693, 10.879, -1.923], [-3.846, 5.44, -1.923], [-3.846, 10.879, -1.923], [-11.539, 10.879, -1.923], [0.0, 5.44, -1.923], [-7.693, 9.519, 0.0], [-3.846, 4.08, 0.0], [-3.846, 9.519, 0.0], [-7.693, 14.959, 0.0], [0.0, 4.08, 0.0], [-5.77, 13.599, 0.0], [-1.923, 8.159, 0.0], [-5.77, 8.159, 0.0], [-9.616, 13.599, 0.0], [-1.923, 2.72, 0.0], [-5.77, 12.239, 1.923], [-1.923, 6.8, 1.923], [-5.77, 6.8, 1.923], [-9.616, 12.239, 1.923], [1.923, 6.8, 1.923], [-7.693, 10.879, 1.923], [-3.846, 5.44, 1.923], [-3.846, 10.879, 1.923], [-11.539, 10.879, 1.923], [0.0, 5.44, 1.923], [-7.693, 9.519, 3.846], [-3.846, 4.08, 3.846], [-3.846, 9.519, 3.846], [-7.693, 14.959, 3.846], [0.0, 4.08, 3.846], [-5.77, 13.599, 3.846], [-1.923, 8.159, 3.846], [-5.77, 8.159, 3.846], [-9.616, 13.599, 3.846], [-1.923, 2.72, 3.846], [-5.755, 12.231, 5.812], [-1.938, 6.836, 5.801], [-5.784, 6.822, 5.805], [-9.62, 12.196, 5.736], [1.921, 6.795, 5.745], [-7.684, 10.855, 5.806], [-3.856, 5.466, 5.759], [-3.847, 10.865, 5.811], [-11.547, 10.863, 5.732], [-0.014, 5.466, 5.747], [-7.684, 14.824, 7.542], [-1.922, 2.744, 7.636], [0.002, 4.074, 7.629], [1.889, 2.682, 7.631], [-3.848, 4.117, 7.679], [-1.944, 8.224, 7.739], [-5.782, 8.165, 7.771], [-7.703, 9.532, 7.782], [-3.883, 9.561, 7.797], [-5.741, 13.533, 7.802], [-7.73, 16.168, 9.385], [0.03, 5.51, 9.474], [1.971, 6.786, 9.521], [-9.711, 12.151, 9.513], [-3.829, 5.482, 9.603], [-1.882, 6.831, 9.639], [-5.786, 6.796, 9.717], [-7.718, 10.929, 9.717], [-3.9, 10.869, 9.837], [-5.81, 12.323, 9.919], [-7.589, 14.814, 11.281], [-3.616, 3.95, 11.348], [-1.583, 2.716, 11.397], [0.974, 2.257, 11.45], [-0.021, 4.532, 11.566], [-3.749, 9.185, 11.61], [-7.891, 9.574, 11.641], [-1.67, 7.96, 11.746], [-6.158, 7.932, 11.793], [-5.807, 13.51, 11.981], [3.138, 6.078, 12.189], [-3.761, 11.507, 12.464], [2.015, 3.96, 12.717], [-2.011, 5.084, 12.809], [-6.316, 11.314, 13.672], [-4.963, 8.791, 13.73], [-8.683, 10.047, 13.912], [-10.111, 12.429, 14.118], [-1.23, 7.354, 14.088], [-2.497, 2.771, 14.141], [-2.424, 9.848, 14.087], [2.776, 5.894, 14.511], [-3.751, 6.431, 14.445], [-7.269, 14.454, 14.51], [0.19, 5.016, 14.625], [-7.353, 7.817, 14.578], [-4.385, 10.832, 15.683], [-7.995, 12.112, 15.74], [-4.285, 4.011, 15.783], [-0.41, 2.669, 15.885], [-8.764, 9.884, 16.998], [-4.955, 8.579, 16.97], [2.756, 5.786, 17.209], [-1.122, 7.15, 16.994], [-7.384, 14.278, 17.318], [-7.42, 7.51, 17.292], [0.247, 4.796, 17.384], [-3.633, 6.212, 17.224], [-6.036, 11.925, 17.608], [-2.265, 10.598, 17.548], [1.684, 2.402, 17.582], [-2.266, 3.821, 17.584], [-10.541, 10.968, 18.87], [-6.719, 9.629, 18.86], [0.904, 6.948, 18.86], [-2.907, 8.299, 18.804], [-7.417, 14.132, 20.122], [-7.349, 7.339, 20.113], [0.206, 4.634, 20.11], [-3.566, 6.03, 20.079], [1.631, 2.259, 20.334], [-6.009, 11.755, 20.379], [-2.267, 3.656, 20.335], [-2.196, 10.426, 20.32], [-8.497, 10.797, 20.69], [-4.664, 9.38, 20.736], [-0.868, 1.26, 20.647], [-0.882, 8.005, 20.692]]}, "structure_relaxed_in_r2scan": {"lattice_angstrom": [[3.846, 5.44, 0.0], [-11.539, 10.879, 0.0], [-3.871, 0.428, 37.681]], "species": ["Pt", "Pt", "Pt", "Pt", "Sn", "Sn", "Sn", "Sn", "Sn", "Pt", "Pt", "Sn", "Pt", "Sn", "Sn", "Pt", "Pt", "Si", "Si", "Pt", "Si", "Si", "Si", "Pt", "Si", "Si", "Si", "Si", "Pt", "Pt", "Si", "Si", "Si", "Si", "Si", "Si", "Si", "Si", "Si", "Si", "Si", "Si", "Si", "Si", "Si", "Si", "Si", "Si", "Si", "Si", "Si", "Si", "Si", "Si", "Si", "Si", "Si", "Si", "Si", "Si", "Si", "Si", "Si", "Si", "Si", "Si", "Si", "Si", "Si", "Si", "Si", "Si", "Si", "Si", "Si", "Si", "Si", "Si", "Si", "Si", "Si", "Si", "Si", "Si", "Si", "Si", "Si", "Si", "Si", "Si", "Si", "Si", "Si", "Si", "Si", "Si", "Si", "Si", "Si", "Si", "Si", "Si", "Si", "Si", "Si", "Si", "Si", "Si", "Si", "Si", "Si", "Si", "Si", "Si", "Si", "Si", "Si", "Si", "Si", "Si", "Si", "Si", "Si", "Si", "Si", "Si", "Si", "Si", "Si", "Si", "Si", "Si", "Si", "Si", "Si", "Si", "Si", "Si", "Si", "Si", "Si", "Si", "Pt", "Si", "Si", "Si", "Si", "Si", "Si", "Pt", "Si", "Pt", "Pt", "Pt", "Sn", "Pt", "Pt", "Sn", "Pt", "Sn", "Sn", "Pt", "Sn", "Sn", "Sn", "Sn", "Pt", "Pt", "Pt", "Pt", "Sn", "Sn", "Sn", "Sn", "Pt", "Pt", "Pt", "Pt", "Sn", "Sn", "Sn", "Sn", "Pt", "Pt", "Pt", "Pt", "Sn", "Sn", "Sn", "Sn", "Pt", "Pt", "Pt", "Pt", "Sn", "Sn", "Sn", "Sn"], "cartesian_positions_angstrom": [[-5.277, 8.077, -15.758], [-9.326, 9.435, -15.708], [2.271, 5.291, -15.62], [-1.395, 6.706, -15.621], [-2.05, 4.264, -14.674], [1.588, 2.967, -14.507], [-6.076, 12.52, -14.526], [-6.007, 5.755, -14.521], [-7.106, 9.284, -14.219], [-8.568, 11.584, -14.132], [-4.573, 10.192, -14.012], [-3.316, 7.708, -13.964], [-0.879, 2.02, -13.943], [-11.079, 10.531, -13.861], [0.537, 6.408, -13.719], [-0.86, 8.829, -13.738], [-3.89, 12.569, -12.801], [-3.534, 5.038, -12.605], [-7.864, 12.096, -11.978], [1.757, 2.708, -11.639], [0.468, 4.695, -11.659], [-4.042, 9.691, -11.68], [-0.915, 2.687, -11.686], [-7.862, 9.669, -11.567], [-7.701, 14.842, -11.538], [-1.702, 8.893, -11.449], [-5.834, 13.361, -11.482], [-6.055, 8.162, -11.378], [-3.888, 7.016, -11.305], [-1.91, 4.908, -10.946], [-4.26, 4.956, -9.953], [-1.75, 7.117, -9.86], [-9.65, 12.244, -9.65], [2.17, 6.947, -9.714], [-7.648, 16.237, -9.617], [0.168, 5.685, -9.566], [-3.986, 10.853, -9.62], [-7.763, 10.837, -9.516], [-5.863, 6.734, -9.53], [-5.86, 12.216, -9.446], [0.07, 4.2, -7.703], [1.906, 2.726, -7.714], [-3.861, 4.051, -7.765], [-1.95, 8.123, -7.727], [-1.845, 2.817, -7.761], [-3.866, 9.486, -7.711], [-7.703, 14.943, -7.661], [-5.77, 8.107, -7.636], [-7.699, 9.466, -7.631], [-5.787, 13.599, -7.589], [-5.772, 12.21, -5.727], [-1.926, 6.788, -5.785], [-5.772, 6.763, -5.735], [-9.627, 12.245, -5.782], [1.949, 6.864, -5.812], [-7.704, 10.876, -5.756], [-3.846, 5.416, -5.81], [-3.853, 10.85, -5.777], [-11.553, 10.891, -5.766], [0.03, 5.485, -5.753], [-7.693, 9.519, -3.846], [-3.846, 4.08, -3.846], [-3.846, 9.519, -3.846], [-7.693, 14.959, -3.846], [0.0, 4.08, -3.846], [-5.77, 13.599, -3.846], [-1.923, 8.159, -3.846], [-5.77, 8.159, -3.846], [-9.616, 13.599, -3.846], [-1.923, 2.72, -3.846], [-5.77, 12.239, -1.923], [-1.923, 6.8, -1.923], [-5.77, 6.8, -1.923], [-9.616, 12.239, -1.923], [1.923, 6.8, -1.923], [-7.693, 10.879, -1.923], [-3.846, 5.44, -1.923], [-3.846, 10.879, -1.923], [-11.539, 10.879, -1.923], [0.0, 5.44, -1.923], [-7.693, 9.519, 0.0], [-3.846, 4.08, 0.0], [-3.846, 9.519, 0.0], [-7.693, 14.959, 0.0], [0.0, 4.08, 0.0], [-5.77, 13.599, 0.0], [-1.923, 8.159, 0.0], [-5.77, 8.159, 0.0], [-9.616, 13.599, 0.0], [-1.923, 2.72, 0.0], [-5.77, 12.239, 1.923], [-1.923, 6.8, 1.923], [-5.77, 6.8, 1.923], [-9.616, 12.239, 1.923], [1.923, 6.8, 1.923], [-7.693, 10.879, 1.923], [-3.846, 5.44, 1.923], [-3.846, 10.879, 1.923], [-11.539, 10.879, 1.923], [0.0, 5.44, 1.923], [-7.693, 9.519, 3.846], [-3.846, 4.08, 3.846], [-3.846, 9.519, 3.846], [-7.693, 14.959, 3.846], [0.0, 4.08, 3.846], [-5.77, 13.599, 3.846], [-1.923, 8.159, 3.846], [-5.77, 8.159, 3.846], [-9.616, 13.599, 3.846], [-1.923, 2.72, 3.846], [-5.748, 12.228, 5.811], [-1.931, 6.855, 5.816], [-5.778, 6.823, 5.805], [-9.615, 12.195, 5.734], [1.916, 6.802, 5.754], [-7.678, 10.85, 5.806], [-3.845, 5.473, 5.757], [-3.84, 10.863, 5.798], [-11.549, 10.874, 5.708], [-0.019, 5.467, 5.751], [-7.672, 14.82, 7.487], [-1.926, 2.754, 7.645], [0.006, 4.077, 7.637], [1.898, 2.691, 7.616], [-3.836, 4.148, 7.693], [-1.929, 8.241, 7.766], [-5.776, 8.153, 7.774], [-7.696, 9.533, 7.786], [-3.888, 9.566, 7.78], [-5.732, 13.53, 7.798], [-7.729, 16.173, 9.311], [0.029, 5.494, 9.503], [1.976, 6.776, 9.517], [-9.707, 12.161, 9.491], [-3.785, 5.523, 9.616], [-1.845, 6.872, 9.689], [-5.774, 6.81, 9.74], [-7.723, 10.925, 9.733], [-3.897, 10.886, 9.806], [-5.816, 12.334, 9.908], [-7.529, 14.934, 11.252], [-3.551, 3.997, 11.372], [-1.524, 2.699, 11.401], [1.049, 2.249, 11.481], [0.018, 4.526, 11.626], [-3.602, 9.361, 11.666], [-7.907, 9.602, 11.68], [-1.599, 8.061, 11.764], [-6.248, 7.896, 11.827], [-5.838, 13.528, 11.978], [3.246, 6.1, 12.261], [-3.81, 11.561, 12.643], [2.077, 3.957, 12.729], [-1.964, 5.067, 12.858], [-6.332, 11.343, 13.74], [-4.972, 8.812, 13.669], [-8.685, 10.093, 13.94], [-10.1, 12.49, 14.217], [-1.212, 7.374, 14.087], [-2.505, 2.803, 14.175], [-2.439, 9.842, 14.187], [2.789, 5.932, 14.536], [-3.741, 6.461, 14.495], [-7.244, 14.483, 14.58], [0.223, 5.036, 14.663], [-7.353, 7.892, 14.701], [-4.398, 10.832, 15.75], [-7.991, 12.156, 15.815], [-4.285, 4.031, 15.852], [-0.434, 2.729, 15.928], [-8.757, 9.934, 17.074], [-4.945, 8.595, 17.054], [2.756, 5.838, 17.25], [-1.12, 7.139, 17.013], [-7.391, 14.351, 17.355], [-7.417, 7.551, 17.374], [0.262, 4.806, 17.443], [-3.631, 6.225, 17.309], [-6.039, 11.974, 17.65], [-2.276, 10.617, 17.58], [1.685, 2.44, 17.628], [-2.273, 3.847, 17.657], [-10.536, 10.994, 18.924], [-6.701, 9.663, 18.94], [0.893, 6.958, 18.91], [-2.886, 8.311, 18.864], [-7.448, 14.164, 20.169], [-7.342, 7.375, 20.173], [0.184, 4.64, 20.184], [-3.556, 6.04, 20.154], [1.606, 2.283, 20.381], [-6.015, 11.811, 20.414], [-2.296, 3.656, 20.398], [-2.198, 10.461, 20.34], [-8.502, 10.842, 20.753], [-4.662, 9.425, 20.785], [-0.889, 1.265, 20.697], [-0.893, 7.99, 20.768]]}}], "notes_on_the_results": {"notes": ["in its cell the two crystals have mixed, so the interface isn't abrupt: the barrier there is that of the mixed layer found, and not of the contact's own crystal and face, and the interface energy includes the heat of that reaction, as far as this thin cell and short search let it go", "the search could add or remove atoms at the chemical potentials given, as if from a reservoir, and the interface energy includes what that gained; had the two crystals been their only source, with pure elements left over, the same cells would give 0.88 J/m², or less if those elements reacted in turn"]}, "run_times": ["structure search with the learned potential PET-MAD (198 atoms): 583 s on 16 vCPUs (Intel Xeon).", "r²SCAN relaxation in our DFT code (198 atoms): 327 s on 16 vCPUs (AMD EPYC).", "r²SCAN single point in our DFT code (198 atoms): 837 s on 16 vCPUs (AMD EPYC)."]}